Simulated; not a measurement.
{"material": "Hg₀.₃₁₂₅Zn₀.₃₇₅Cd₀.₃₁₂₅S/Ge on GaAs(110)", "family": "junctions between semiconductors of different families", "design": {"substrate": "GaAs", "face": "110", "first": "Hg0.3125Zn0.375Cd0.3125S", "second": "Ge"}, "junction": "Hg₀.₃₁₂₅Zn₀.₃₇₅Cd₀.₃₁₂₅S/Ge on GaAs(110)", "substrate": "GaAs", "face": "110", "method": "VASP. Each layer is strained to the substrate's lattice and relaxed in r²SCAN+rVV10. Its band edges are HSE06's, plus the shift that spin–orbit coupling gives the valence edge in r²SCAN. A superlattice of the two, relaxed in r²SCAN, lines them up. An alloy's conduction edge is the centre of its lowest unfolded valley. Its valence edge comes from the centre of its cell's three top levels, split again by the standard three-band formula, with its parents' calculated splitting under this strain and the cell's own strength of spin–orbit coupling.", "check_against_measurements": {"summary": "Against 14 measured junctions between families, the barrier for holes missed by 0.38 eV on average and by up to 0.75. Ten have germanium or its tin alloy as one side, six of them from one laboratory, and all ten steps came out too large in size. Only two join a III–V to a II–VI, and both came out about 0.2 eV too small. The other two, with silicon and copper chloride, came out 0.6 eV too small, and silicon-rich layers were left out of these rules after that was seen. Ten were measured on (001), where the offset depends on the interface's make-up, and all were calculated on (110). Barriers for electrons missed by 0.34 on average, their changes were no better than predicting none, and the gaps weren't scored.", "properties": {"barrier for holes": {"bar": "missed, with values 0.38 eV off on average against a bar of 0.34, though its error in a change is 0.17 where predicting no change has 0.49", "least_change_taken_as_resolved": "0.65 eV"}}, "failed": {"barrier for electrons": "an error in a change of 0.34 eV, against a bar of 0.17 and 0.33 for predicting no change"}}, "limits": "The atoms are at rest and the interfaces abrupt. Each layer is taken as coherent and uniform, whether or not it could be grown so. This method's gaps are mostly too small, by up to about 0.3 eV in cubic III–V compounds, 0.5 in cubic II–VI ones and 0.9 in ZnO, so it can close a narrow gap that is really open. Real interfaces between families mix and dope each other, which is left out. Against the centre of the top levels in cells of 256 atoms, in r²SCAN without spin–orbit coupling, an alloy's valence edge was mostly within 0.04 eV, but up to 0.12 too low in alloys of very unlike anions, whose highest, partly localised level lay up to 0.18 above it. The small cell also mixes the valleys, so the conduction edge can lie 0.3 eV above the cell's lowest level, and is then uncertain by about 0.1.", "definition": "A barrier is the step in energy that a carrier meets in passing from the first layer into the second, as the mean of the superlattice's two interfaces. For electrons it is the second layer's conduction edge less the first's, and for holes the first layer's valence edge less the second's.", "barriers_eV": {"HSE06": {"electrons": 0.53, "holes": -1.506}, "HSE06 with spin–orbit coupling": {"electrons": 0.53, "holes": -1.59}}, "alignment_as_calculated": "of type II, with electrons in the first layer and holes in the second, whose edges lie 0.18 eV apart (within the method's error of touching), though its smaller barrier is near enough to zero for the method's error to change the type", "first_layer": {"material": "Hg0.3125Zn0.375Cd0.3125S", "cell": "one special quasirandom structure of 32 atoms", "unstrained_a_by_Vegards_law_A": 5.693, "mean_strain_in_plane_percent": -0.74, "strain_along_growth_axis_percent": 0.65, "mean_tensile_stress_in_plane_GPa": -0.3, "mean_bond_lengths_A": {"Cd–S": 2.527, "Hg–S": 2.548, "Zn–S": 2.341}, "band_gap_eV": {"HSE06": 1.782, "HSE06 with spin–orbit coupling": 1.771}, "HSE06_valleys_above_conduction_edge_eV": {"Γ": [0.0], "L": [1.71, 1.87, 1.67, 1.62], "X": [2.45, 2.44, 2.22], "Δ": [2.52, 2.52, 2.34]}, "splitting_of_top_two_valence_bands_from_its_parents_under_this_strain_eV": 0.025, "small_cells_own_highest_level_above_the_valence_edge_eV": 0.025, "structure_before_relaxing": {"cell_A": [[7.992, 0.0, 0.0], [0.0, 11.302, 0.0], [0.0, 0.0, 8.087]], "symbols": ["Zn", "S", "Zn", "S", "Cd", "S", "Hg", "S", "Zn", "S", "Zn", "S", "Hg", "S", "Cd", "S", "Cd", "S", "Zn", "S", "Cd", "S", "Cd", "S", "Hg", "S", "Zn", "S", "Hg", "S", "Hg", "S"], "positions_A": [[0.0, 0.0, 1.011], [0.0, 1.413, 3.033], [1.998, 2.826, 3.033], [1.998, 4.238, 1.011], [0.0, 0.0, 5.054], [0.0, 1.413, 7.076], [1.998, 2.826, 7.076], [1.998, 4.238, 5.054], [0.0, 5.651, 1.011], [0.0, 7.064, 3.033], [1.998, 8.476, 3.033], [1.998, 9.889, 1.011], [0.0, 5.651, 5.054], [0.0, 7.064, 7.076], [1.998, 8.476, 7.076], [1.998, 9.889, 5.054], [3.996, 0.0, 1.011], [3.996, 1.413, 3.033], [5.994, 2.826, 3.033], [5.994, 4.238, 1.011], [3.996, 0.0, 5.054], [3.996, 1.413, 7.076], [5.994, 2.826, 7.076], [5.994, 4.238, 5.054], [3.996, 5.651, 1.011], [3.996, 7.064, 3.033], [5.994, 8.476, 3.033], [5.994, 9.889, 1.011], [3.996, 5.651, 5.054], [3.996, 7.064, 7.076], [5.994, 8.476, 7.076], [5.994, 9.889, 5.054]]}, "structure_after_relaxing": {"cell_A": [[7.992, 0.0, 0.0], [0.0, 11.302, 0.0], [0.0, 0.0, 8.104]], "symbols": ["Zn", "S", "Zn", "S", "Cd", "S", "Hg", "S", "Zn", "S", "Zn", "S", "Hg", "S", "Cd", "S", "Cd", "S", "Zn", "S", "Cd", "S", "Cd", "S", "Hg", "S", "Zn", "S", "Hg", "S", "Hg", "S"], "positions_A": [[0.02, 0.006, 1.122], [0.005, 1.501, 2.929], [1.963, 2.823, 3.011], [1.859, 4.256, 1.176], [0.007, 0.033, 4.99], [-0.018, 1.205, 7.228], [1.939, 2.857, 7.158], [1.98, 4.108, 4.942], [-0.017, 5.653, 1.112], [-0.002, 7.171, 2.901], [1.963, 8.489, 2.996], [1.887, 9.907, 1.145], [-0.004, 5.723, 4.976], [0.007, 6.883, 7.238], [1.946, 8.502, 7.136], [1.979, 9.765, 4.94], [3.992, -0.002, 1.074], [3.994, 1.635, 2.999], [6.03, 2.823, 3.006], [6.123, 4.235, 1.152], [3.986, 0.005, 4.943], [4.004, 1.355, 7.072], [6.041, 2.838, 7.144], [6.02, 4.091, 4.949], [3.999, 5.621, 1.063], [3.997, 7.308, 2.988], [6.028, 8.483, 3.005], [6.117, 9.933, 1.181], [4.006, 5.659, 4.926], [3.993, 7.037, 7.068], [6.047, 8.545, 7.157], [6.009, 9.784, 4.929]]}}, "second_layer": {"material": "Ge", "cell": "four atoms", "unstrained_a_by_Vegards_law_A": 5.65, "mean_strain_in_plane_percent": 0.02, "strain_along_growth_axis_percent": 0.04, "mean_tensile_stress_in_plane_GPa": -0.0, "mean_bond_lengths_A": {"Ge–Ge": 2.447}, "band_gap_eV": {"HSE06": 0.806, "HSE06 with spin–orbit coupling": 0.711}, "HSE06_valleys_above_conduction_edge_eV": {"L": [0.0, 0.0, -0.0, -0.0], "Γ": [0.08], "Δ": [0.24, 0.24, 0.24], "X": [0.44, 0.44, 0.44]}, "r2SCAN_splitting_of_top_two_valence_bands_eV": 0.002, "structure_before_relaxing": {"cell_A": [[3.996, 0.0, 0.0], [0.0, 5.651, 0.0], [0.0, 0.0, 3.995]], "symbols": ["Ge", "Ge", "Ge", "Ge"], "positions_A": [[0.0, 0.0, 0.999], [0.0, 1.413, 2.996], [1.998, 2.826, 2.996], [1.998, 4.238, 0.999]]}, "structure_after_relaxing": {"cell_A": [[3.996, 0.0, 0.0], [0.0, 5.651, 0.0], [0.0, 0.0, 3.997]], "symbols": ["Ge", "Ge", "Ge", "Ge"], "positions_A": [[0.0, 0.0, 0.999], [-0.0, 1.413, 2.998], [1.998, 2.826, 2.998], [1.998, 4.238, 0.999]]}}, "superlattice_before_relaxing": {"cell_A": [[7.992, 0.0, 0.0], [0.0, 11.302, 0.0], [0.0, 0.0, 32.195]], "symbols": ["Zn", "S", "Zn", "S", "Cd", "S", "Hg", "S", "Zn", "S", "Zn", "S", "Hg", "S", "Cd", "S", "Cd", "S", "Zn", "S", "Cd", "S", "Cd", "S", "Hg", "S", "Zn", "S", "Hg", "S", "Hg", "S", "Zn", "S", "Zn", "S", "Cd", "S", "Hg", "S", "Zn", "S", "Zn", "S", "Hg", "S", "Cd", "S", "Cd", "S", "Zn", "S", "Cd", "S", "Cd", "S", "Hg", "S", "Zn", "S", "Hg", "S", "Hg", "S", "Ge", "Ge", "Ge", "Ge", "Ge", "Ge", "Ge", "Ge", "Ge", "Ge", "Ge", "Ge", "Ge", "Ge", "Ge", "Ge", "Ge", "Ge", "Ge", "Ge", "Ge", "Ge", "Ge", "Ge", "Ge", "Ge", "Ge", "Ge", "Ge", "Ge", "Ge", "Ge", "Ge", "Ge", "Ge", "Ge", "Ge", "Ge", "Ge", "Ge", "Ge", "Ge", "Ge", "Ge", "Ge", "Ge", "Ge", "Ge", "Ge", "Ge", "Ge", "Ge", "Ge", "Ge", "Ge", "Ge", "Ge", "Ge", "Ge", "Ge", "Ge", "Ge", "Ge", "Ge"], "positions_A": [[0.02, 0.006, 1.122], [0.005, 1.501, 2.929], [1.963, 2.823, 3.011], [1.859, 4.256, 1.176], [0.007, 0.033, 4.99], [7.974, 1.205, 7.228], [1.939, 2.857, 7.158], [1.98, 4.108, 4.942], [7.975, 5.653, 1.112], [7.99, 7.171, 2.901], [1.963, 8.489, 2.996], [1.887, 9.907, 1.145], [7.987, 5.723, 4.976], [0.007, 6.883, 7.238], [1.946, 8.502, 7.136], [1.979, 9.765, 4.94], [3.992, 11.3, 1.074], [3.994, 1.635, 2.999], [6.03, 2.823, 3.006], [6.123, 4.235, 1.152], [3.986, 0.005, 4.943], [4.004, 1.355, 7.072], [6.041, 2.838, 7.144], [6.02, 4.091, 4.949], [3.999, 5.621, 1.063], [3.997, 7.308, 2.988], [6.028, 8.483, 3.005], [6.117, 9.933, 1.181], [4.006, 5.659, 4.926], [3.993, 7.037, 7.068], [6.047, 8.545, 7.157], [6.009, 9.784, 4.929], [0.02, 0.006, 9.225], [0.005, 1.501, 11.033], [1.963, 2.823, 11.115], [1.859, 4.256, 9.279], [0.007, 0.033, 13.093], [7.974, 1.205, 15.331], [1.939, 2.857, 15.262], [1.98, 4.108, 13.046], [7.975, 5.653, 9.216], [7.99, 7.171, 11.005], [1.963, 8.489, 11.1], [1.887, 9.907, 9.249], [7.987, 5.723, 13.079], [0.007, 6.883, 15.342], [1.946, 8.502, 15.24], [1.979, 9.765, 13.044], [3.992, 11.3, 9.178], [3.994, 1.635, 11.103], [6.03, 2.823, 11.11], [6.123, 4.235, 9.256], [3.986, 0.005, 13.046], [4.004, 1.355, 15.175], [6.041, 2.838, 15.248], [6.02, 4.091, 13.053], [3.999, 5.621, 9.167], [3.997, 7.308, 11.091], [6.028, 8.483, 11.109], [6.117, 9.933, 9.285], [4.006, 5.659, 13.03], [3.993, 7.037, 15.172], [6.047, 8.545, 15.261], [6.009, 9.784, 13.032], [0.0, 0.0, 17.206], [0.0, 1.413, 19.205], [1.998, 2.826, 19.205], [1.998, 4.238, 17.206], [0.0, 0.0, 21.203], [0.0, 1.413, 23.202], [1.998, 2.826, 23.202], [1.998, 4.238, 21.203], [0.0, 0.0, 25.2], [0.0, 1.413, 27.199], [1.998, 2.826, 27.199], [1.998, 4.238, 25.2], [0.0, 0.0, 29.197], [0.0, 1.413, 31.195], [1.998, 2.826, 31.195], [1.998, 4.238, 29.197], [0.0, 5.651, 17.206], [0.0, 7.064, 19.205], [1.998, 8.477, 19.205], [1.998, 9.889, 17.206], [0.0, 5.651, 21.203], [0.0, 7.064, 23.202], [1.998, 8.477, 23.202], [1.998, 9.889, 21.203], [0.0, 5.651, 25.2], [0.0, 7.064, 27.199], [1.998, 8.477, 27.199], [1.998, 9.889, 25.2], [0.0, 5.651, 29.197], [0.0, 7.064, 31.195], [1.998, 8.477, 31.195], [1.998, 9.889, 29.197], [3.996, 0.0, 17.206], [3.996, 1.413, 19.205], [5.994, 2.826, 19.205], [5.994, 4.238, 17.206], [3.996, 0.0, 21.203], [3.996, 1.413, 23.202], [5.994, 2.826, 23.202], [5.994, 4.238, 21.203], [3.996, 0.0, 25.2], [3.996, 1.413, 27.199], [5.994, 2.826, 27.199], [5.994, 4.238, 25.2], [3.996, 0.0, 29.197], [3.996, 1.413, 31.195], [5.994, 2.826, 31.195], [5.994, 4.238, 29.197], [3.996, 5.651, 17.206], [3.996, 7.064, 19.205], [5.994, 8.477, 19.205], [5.994, 9.889, 17.206], [3.996, 5.651, 21.203], [3.996, 7.064, 23.202], [5.994, 8.477, 23.202], [5.994, 9.889, 21.203], [3.996, 5.651, 25.2], [3.996, 7.064, 27.199], [5.994, 8.477, 27.199], [5.994, 9.889, 25.2], [3.996, 5.651, 29.197], [3.996, 7.064, 31.195], [5.994, 8.477, 31.195], [5.994, 9.889, 29.197]]}, "superlattice_after_relaxing": {"cell_A": [[7.992, 0.0, 0.0], [0.0, 11.302, 0.0], [0.0, 0.0, 32.195]], "symbols": ["Zn", "S", "Zn", "S", "Cd", "S", "Hg", "S", "Zn", "S", "Zn", "S", "Hg", "S", "Cd", "S", "Cd", "S", "Zn", "S", "Cd", "S", "Cd", "S", "Hg", "S", "Zn", "S", "Hg", "S", "Hg", "S", "Zn", "S", "Zn", "S", "Cd", "S", "Hg", "S", "Zn", "S", "Zn", "S", "Hg", "S", "Cd", "S", "Cd", "S", "Zn", "S", "Cd", "S", "Cd", "S", "Hg", "S", "Zn", "S", "Hg", "S", "Hg", "S", "Ge", "Ge", "Ge", "Ge", "Ge", "Ge", "Ge", "Ge", "Ge", "Ge", "Ge", "Ge", "Ge", "Ge", "Ge", "Ge", "Ge", "Ge", "Ge", "Ge", "Ge", "Ge", "Ge", "Ge", "Ge", "Ge", "Ge", "Ge", "Ge", "Ge", "Ge", "Ge", "Ge", "Ge", "Ge", "Ge", "Ge", "Ge", "Ge", "Ge", "Ge", "Ge", "Ge", "Ge", "Ge", "Ge", "Ge", "Ge", "Ge", "Ge", "Ge", "Ge", "Ge", "Ge", "Ge", "Ge", "Ge", "Ge", "Ge", "Ge", "Ge", "Ge", "Ge", "Ge"], "positions_A": [[0.002, -0.101, 0.996], [0.001, 1.254, 2.915], [1.967, 2.558, 2.923], [1.892, 4.046, 1.073], [0.006, -0.205, 4.978], [7.976, 0.977, 7.194], [1.945, 2.626, 7.055], [1.967, 3.87, 4.843], [7.988, 5.51, 1.005], [7.991, 6.923, 2.893], [1.972, 8.215, 2.959], [1.888, 9.702, 1.074], [7.983, 5.491, 4.982], [-0.001, 6.655, 7.214], [1.954, 8.246, 7.063], [1.97, 9.53, 4.873], [3.996, 11.205, 0.958], [3.994, 1.378, 3.025], [6.024, 2.56, 2.935], [6.096, 4.042, 1.078], [3.985, -0.256, 4.955], [4.0, 1.109, 7.065], [6.034, 2.591, 7.062], [6.027, 3.85, 4.868], [3.995, 5.653, 0.761], [3.995, 7.052, 2.989], [6.018, 8.209, 2.949], [6.105, 9.704, 1.073], [4.006, 5.393, 4.893], [3.99, 6.774, 7.038], [6.023, 8.302, 7.069], [6.016, 9.551, 4.845], [0.016, -0.253, 9.173], [0.001, 1.233, 10.985], [1.958, 2.552, 11.017], [1.864, 4.001, 9.197], [-0.003, -0.244, 13.06], [8.011, 1.159, 15.216], [1.999, 2.966, 15.396], [1.982, 3.825, 12.949], [7.975, 5.394, 9.175], [7.992, 6.911, 10.965], [1.958, 8.24, 11.02], [1.889, 9.654, 9.173], [8.003, 5.415, 13.036], [-0.024, 6.828, 15.218], [2.006, 8.4, 15.229], [1.986, 9.524, 12.95], [3.991, 11.054, 9.179], [3.996, 1.373, 11.109], [6.032, 2.558, 11.016], [6.116, 3.985, 9.18], [3.999, -0.264, 13.062], [3.976, 1.15, 15.217], [5.989, 2.749, 15.241], [6.012, 3.836, 12.948], [3.997, 5.394, 9.169], [3.996, 7.057, 11.1], [6.036, 8.232, 11.03], [6.112, 9.676, 9.205], [3.989, 5.37, 13.023], [4.021, 6.813, 15.212], [5.986, 8.626, 15.382], [6.005, 9.522, 12.947], [0.038, 0.143, 17.288], [0.001, 1.679, 19.216], [1.998, 3.077, 19.324], [2.001, 4.483, 17.354], [0.004, 0.245, 21.217], [0.002, 1.652, 23.226], [1.997, 3.067, 23.286], [1.998, 4.489, 21.303], [0.002, 0.238, 25.227], [0.001, 1.661, 27.213], [2.008, 3.057, 27.283], [2.001, 4.478, 25.282], [0.0, 0.257, 29.2], [0.0, 1.441, 31.318], [1.95, 2.917, 31.213], [1.98, 4.475, 29.293], [-0.036, 5.8, 17.282], [0.002, 7.328, 19.219], [1.998, 8.737, 19.277], [2.001, 10.014, 17.215], [-0.001, 5.894, 21.22], [0.001, 7.304, 23.228], [1.997, 8.719, 23.271], [1.998, 10.132, 21.277], [0.001, 5.888, 25.229], [0.001, 7.308, 27.218], [2.007, 8.706, 27.274], [2.001, 10.128, 25.273], [0.0, 5.901, 29.206], [-0.001, 7.074, 31.333], [1.917, 8.591, 31.201], [1.984, 10.14, 29.274], [3.959, 0.146, 17.294], [3.998, 1.681, 19.219], [5.996, 3.089, 19.275], [5.993, 4.37, 17.214], [3.995, 0.244, 21.217], [3.997, 1.659, 23.22], [5.998, 3.066, 23.273], [5.996, 4.478, 21.278], [3.997, 0.239, 25.213], [3.996, 1.63, 27.216], [5.985, 3.057, 27.279], [5.993, 4.476, 25.274], [3.996, 0.246, 29.226], [3.996, 1.588, 31.249], [6.041, 2.917, 31.214], [6.013, 4.473, 29.292], [4.035, 5.805, 17.283], [3.996, 7.33, 19.217], [5.996, 8.724, 19.326], [5.994, 10.127, 17.355], [4.0, 5.892, 21.213], [3.998, 7.312, 23.211], [5.997, 8.72, 23.285], [5.997, 10.142, 21.301], [3.998, 5.888, 25.197], [3.997, 7.282, 27.193], [5.986, 8.706, 27.279], [5.993, 10.13, 25.281], [3.996, 5.869, 29.179], [3.996, 7.321, 31.123], [6.075, 8.592, 31.2], [6.009, 10.141, 29.276]]}, "run_times": ["r²SCAN+rVV10 relaxation of a strained layer in VASP, 2 runs (4 to 32 atoms): 121 to 1,942 s each on 16 vCPUs (AMD EPYC, Intel Xeon).", "r²SCAN and HSE06 levels of a strained layer in VASP, 2 runs (4 to 32 atoms): 413 to 1,169 s each on 16 vCPUs (AMD EPYC, Intel Xeon).", "r²SCAN levels of a strained layer, without and with spin–orbit coupling, in VASP, 2 runs (4 to 32 atoms): 45 to 757 s each on 16 vCPUs (AMD EPYC).", "r²SCAN relaxation of the superlattice in VASP (128 atoms): 4,740 s on 60 vCPUs (AMD EPYC)."]}